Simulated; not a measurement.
{"formula": "Ni0.625Zn0.375TiO3", "space_group": "R-3", "property": "random alloy", "of": {"alloy": "Ni1-xZnxTiO3", "x": 0.375}, "method": {"name": "r²SCAN+U (U = 2.4 eV on Ni and 1.4 eV on Ti) on a special quasirandom cell of 80 atoms, at 0 K and without the entropy of mixing; the gap is HSE06's without spin–orbit coupling, from that cell's highest filled level to its lowest empty one", "program": "The DFT code, and icet 4.0 for the arrangement", "known_error": "In our tests on 44 magnetic insulators of 3d metals, HSE06 missed the measured gap, mostly an edge of absorption, by 0.7 eV on average, and was usually too wide."}, "notes": ["The gap is that of one small arrangement, whose outermost levels may lie on a few atoms, so it can differ in a larger cell.", "r²SCAN+U can choose the wrong magnetic order for an end member, or give one to a crystal that really has none.", "The distances are means over each shared site's 6 nearest atoms.", "The formation energy is relative to Ni's fitted energy, hcp Zn, Ti's fitted energy and O₂'s fitted energy.", "The TiO₂ on the hull lies 8 meV per atom below its usual form, which is in space group P4_2/mnm (COD 9001681)."], "values": {"band_gap_eV": 4.32, "mixing_energy_meV_per_atom": 0.7, "interaction_parameter_eV_per_shared_site": 0.014, "formation_energy_eV_per_atom": -2.55, "net_spin_moment_μB_per_atom": 0.0, "mean_sizes_of_spin_moments_in_atomic_spheres_μB": {"Ni": 1.69}, "density_g_per_cm3": 5.11, "volume_Å3_per_atom": 10.2, "volume_above_vegards_law_percent": 0.0, "mean_nearest_neighbour_distances_Å": {"Ni–O": 2.08, "Zn–O": 2.12}}, "structure": {"cell": {"a": 5.056, "c": 13.82}, "sites": [[{"Ni": 0.625, "Zn": 0.375}, "6c", 0, 0, 0.1457], ["Ti", "6c", 0, 0, 0.3551], ["O", "18f", 0.0174, 0.7025, 0.2537]], "relaxed_in": "r²SCAN+U", "starting_structure": "one between the relaxed NiTiO3 and ZnTiO3, both begun in the structure of NiTiO3, which is a measured one from the Crystallography Open Database"}, "ground_state": {"method": "r²SCAN+U", "program": "dft", "energy_above_hull_meV_per_atom": 15}, "notes_on_the_results": {"notes": ["Among measured and predicted phases the hull is of ZnNiTiO4 (P4_122), NiTiO3 (R-3) and TiO2 (I4_1/amd), and lies 14 meV per atom below the end members in this structure, from which the mixing energy is taken.", "The cell's spins were started in the antiferromagnetic order that was found for NiTiO3. No other start was tried, so a lower state may exist, and a real alloy's spins may be disordered. The mixing energy is taken from each end member's own lowest state, which for ZnTiO3 has no moments.", "The search for the arrangement kept half of the Zn atoms on the sites of each direction of spin, as a random alloy has them on average.", "The structure is the supercell's average, in NiTiO3's symmetry, and the atoms lie up to 0.09 Å from its sites. A learned potential took the relaxation's first steps, and DFT finished it."]}, "run_times": {"this_property": ["r²SCAN+U single point, 8 runs: from 5 s (10 atoms, 98 k-points, spin-polarised) to 11 s (20 atoms, 49 k-points, spin-polarised, light settings) on 4 vCPUs, summing to 67 s.", "r²SCAN+U single point, 8 runs (spin-polarised): from 6 s (20 atoms, 64 k-points, light settings) to 15 min (80 atoms, 60 k-points) on 16 vCPUs, summing to 16 min.", "r²SCAN+U relaxation (10 atoms, 98 k-points, spin-polarised, 7 steps): 17 s on 4 vCPUs (Intel Xeon Platinum 8488C).", "r²SCAN+U relaxation (80 atoms, 3×3×3 k-mesh, spin-polarised, 5 steps): 8.5 min on 16 vCPUs (Intel Xeon).", "r²SCAN+U single point with band energies, 3 runs (spin-polarised): from 12 s (20 atoms, 256 k-points, bands at 46 k-points) to 16 min (80 atoms, 60 k-points, bands at 38 k-points) on 16 vCPUs, summing to 27 min.", "r²SCAN+U single point with band energies, 2 runs (20 atoms, 256 k-points, spin-polarised): 3 s (bands at 31 k-points) and 3 s (bands at 30 k-points) on one H100 GPU.", "The learned potential PET-MAD, first guess at the structure, which DFT may not use (10 atoms): 7 s on 4 vCPUs (AMD EPYC).", "r²SCAN+U single point, 2 runs (10 atoms): 12 s (98 k-points, spin-polarised) and 14 s (432 k-points) on 4 vCPUs (Intel Xeon).", "r²SCAN+U relaxation (10 atoms, 98 k-points, 6 steps): 14 s on 4 vCPUs (Intel Xeon).", "r²SCAN+U single point with band energies, 3 runs (10 atoms, 432 k-points): from 15 s (bands at 91 k-points) to 20 s (bands at 45 k-points) on 4 vCPUs (Intel Xeon), summing to 53 s.", "The learned potential PET-OMat, relaxations of the shaken end members, with the choice of their supercell (80 atoms): 31 s on 4 vCPUs (AMD EPYC).", "icet and the learned potential PET-OMat, search for a special quasirandom structure, and its relaxation to start DFT from, 2 runs (80 atoms): 25 to 31 s each on 4 vCPUs (AMD EPYC).", "HSE06 single point with band energies (80 atoms, 8 k-points, bands at 1 k-point, spin-polarised): 7.9 min on 32 vCPUs (Intel Xeon).", "Together these used 18 vCPU-hours and 6 s of an H100.", "Its runs, timed or not, include those on its pure end members."]}}